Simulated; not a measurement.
{"formula": "MnPd3", "space_group": "Fm-3m", "property": "Bader charges", "method": {"name": "r²SCAN, with Bader's analysis of the density", "program": "our DFT code", "known_error": "In our tests on over 100 crystals, our DFT code's and VASP's mean charges of an element differed by 0.01 e in the median, and by about 0.3 e at most, in perchlorates, where our DFT code's match a calculation with all the electrons."}, "notes": ["Sites are numbered by element in the order of the structure's list, and are given only where an element's atoms differ by 0.05 e or more.", "A Bader charge is not an oxidation state: in a salt it's usually smaller, and in an alloy it also counts how the atoms share the space.", "Our own script averages the atoms' charges, and gives any maximum of the density on a bond between two like atoms of a non-metal or metalloid to those atoms.", "Electrons between the atoms, as in an electride, count as an atom's unless the density has a maximum there.", "The remaining notes are on the crystal's structure and ground state.", "r²SCAN can give a metal moments that are too large, or that the real one lacks, and can choose the wrong order."], "values": {"mean_charges_e": {"Mn": 0.95, "Pd": -0.32}, "charges_of_unlike_sites_e": {"Pd1": -0.19, "Pd2": -0.38}, "mean_basin_volumes_Å3": {"Mn": 11.1, "Pd": 16.4}}, "structure": {"cell": {"a": 6.225}, "sites": [["Mn", "4a", 0, 0, 0], ["Pd", "4b", 0.5, 0.5, 0.5], ["Pd", "8c", 0.25, 0.25, 0.25]], "relaxed_in": "r²SCAN", "starting_structure": "a calculated one from the Alexandria database"}, "ground_state": {"method": "r²SCAN", "program": "our DFT code", "energy_above_hull_meV_per_atom": 70, "magnetic_order": "antiferromagnetic"}, "notes_on_the_results": {"notes": ["The remaining notes are on the crystal's structure and ground state.", "The crystal lies 70 meV per atom above another structure of this formula, a measured one (COD 1523902) in space group I4/mmm."]}, "run_times": {"this_property": ["Our DFT code, r²SCAN single point with Bader charges (8 atoms, 864 k-points, spin-polarised): 13 s on 16 vCPUs (AMD EPYC)."]}}